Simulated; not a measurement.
{"material": "amorphous Sn₄₄In₂₉Ga₂₇ oxide", "family": "amorphous oxide semiconductors", "design": {"base": "Sn", "second": "In", "second_percent": 29, "third": "Ga", "third_percent": 27, "fourth": null, "fourth_percent": 0}, "nominal_atomic_percent": {"Ga": 9.93, "In": 10.66, "O": 63.24, "Sn": 16.18}, "method": "One cell of this glass, which learned potentials quenched from the melt and DFT then relaxed. One cell's values scatter about the glass's. Springs kept the hot anions from pairing. So fast a quench leaves more disorder than a real glass has, and the composition may really crystallise or unmix. VASP then calculated the cells in r²SCAN+rVV10 at one k-point, without spin. A cell counts as relaxed if no force is over 0.15 eV/Å. A learned potential proposes how the ions follow a strain or a field, and directions in which it slides are pinned. That can leave one cell's modulus a fifth too high. The moduli are Voigt's averages, an upper bound. Neighbours are counted within 1.32 times the cation's usual distance to its three nearest anions, and their means are over the cations. The mean bond length averages each kind of bond's median. The formation energy is from the elements' crystals and molecules, whose runs had their own cutoff and k-meshes, with no correction. The electrons' responses are plain r²SCAN's. ε∞ is from our DFT code, by perturbation theory on a 3×3×3 mesh, with the cells as VASP had relaxed them. The ions' part of κ is VASP's, with Born charges from a finite field at one k-point. The spectrum is VASP's, of independent electrons on a 3×3×3 mesh, with the empty bands raised by HSE06's shift. Tauc's line is fitted where α is 30,000 to 200,000 per cm, and no gap is given where it ends well below the cells' lowest transitions. The index is at 633 nm, from our DFT code's ε∞, with that spectrum's dispersion.", "check_against_measurements": {"summary": "Against measurements on dense films and bulk glasses of oxides and oxynitrides, this method's mean error, and its root-mean-square error in a change, were: density 1% low and 5% (45 cases); Young's modulus 18% low and 21% (29 cases); index 1% high and 3% (34 cases); dielectric constant κ 3% low and 37% (76 cases); Tauc gap 13% low and 23% (31 cases, and 1 with no value). Over amorphous materials of all sorts, they were 1% high and 2% for 50 bond lengths, and 1% high and 13% for 53 coordination numbers. No formation energy or thermal conductivity was compared. Those cases had ε∞ from VASP's finite field at one k-point, so the index and κ with our DFT code's ε∞ haven't been compared with measurements.", "properties": {"density": {"bar": "met", "least_change_taken_as_resolved": "12%"}, "Young's modulus": {"bar": "missed, with an error in a change of 21% (23% among films), against a bar of 11% and 64% for predicting no change", "least_change_taken_as_resolved": "26%"}, "refractive index": {"bar": "missed, with an error in a change of 4.1% among films, against a bar of 3.5% and 19% for predicting no change", "least_change_taken_as_resolved": "7%"}, "dielectric constant κ": {"bar": "missed, with an error in a change of 37% (45% among films), against a bar of 15% and 90% for predicting no change", "least_change_taken_as_resolved": "57%"}, "mean bond length": {"bar": "missed, with an error in a change of 2.7% among films, against a bar of 2% and 22% for predicting no change", "least_change_taken_as_resolved": "4%"}, "mean coordination number": {"bar": "missed, with an error in a change of 13% (15% among films), against a bar of 10% and 69% for predicting no change", "least_change_taken_as_resolved": "17%"}}}, "atoms_in_the_cell": {"Ga": 9, "In": 11, "O": 62, "Sn": 16}, "density_g_per_cm3": 6.468, "youngs_modulus_gpa": 137.571, "mean_coordination": 5.556, "mean_bond_length_angstrom": 2.066, "formation_energy_ev_per_atom": -1.838, "static_dielectric_constant": 14.92, "refractive_index": 2.104, "bulk_modulus_gpa": 117.207, "shear_modulus_gpa": 52.735, "electronic_dielectric_constant": 4.218, "hse06_gap_between_levels_at_gamma_ev": 2.291, "failures": [], "structure_from_the_learned_potential": {"cubic_cell_side_angstrom": 10.722, "positions_angstrom": {"Ga": [[7.378, 6.837, 1.595], [4.244, 3.628, 9.22], [0.891, 2.766, 0.623], [9.276, 0.369, 6.759], [4.195, 6.12, 7.306], [9.303, 9.019, 1.203], [6.513, 9.063, 6.552], [3.387, 0.366, 0.232], [1.172, 3.36, 3.915]], "In": [[4.236, 0.646, 7.905], [0.036, 6.002, 2.649], [2.24, 8.118, 1.019], [7.717, 10.017, 9.559], [8.618, 3.854, 5.327], [6.448, 1.08, 5.026], [0.484, 5.724, 6.008], [3.373, 4.587, 2.043], [8.398, 1.034, 2.348], [8.151, 4.117, 10.607], [9.473, 8.794, 4.702]], "O": [[5.079, 5.459, 2.887], [8.494, 5.859, 9.521], [10.359, 4.402, 4.14], [2.221, 9.791, 10.48], [4.968, 2.784, 7.534], [9.204, 7.28, 1.842], [3.748, 7.855, 7.745], [0.81, 1.744, 9.597], [5.489, 2.878, 4.67], [6.187, 7.898, 0.503], [7.526, 5.027, 1.585], [8.723, 2.875, 9.06], [10.597, 10.188, 0.603], [6.741, 8.586, 8.365], [2.1, 10.613, 7.801], [3.122, 4.21, 10.712], [2.171, 6.63, 2.697], [7.932, 1.798, 6.464], [3.225, 4.817, 8.219], [8.051, 9.884, 5.82], [10.702, 1.724, 6.802], [10.286, 1.901, 1.72], [0.702, 6.794, 0.116], [7.888, 2.523, 3.779], [5.086, 3.12, 1.661], [4.609, 9.936, 9.489], [7.683, 10.085, 0.994], [7.255, 4.478, 6.988], [5.615, 6.23, 8.572], [6.8, 7.817, 3.082], [9.923, 4.358, 6.938], [1.141, 4.159, 1.971], [3.015, 3.363, 3.654], [0.648, 8.663, 8.531], [7.306, 5.158, 4.268], [1.777, 4.014, 5.745], [3.19, 1.64, 6.196], [4.576, 8.013, 4.825], [1.958, 7.213, 5.687], [1.409, 9.192, 2.765], [2.552, 9.732, 5.372], [2.145, 1.383, 1.285], [0.93, 1.451, 4.061], [5.49, 10.563, 6.43], [3.989, 1.794, 9.809], [0.415, 4.141, 9.976], [9.034, 8.47, 10.129], [4.553, 5.336, 5.731], [3.421, 6.992, 10.391], [6.599, 1.056, 9.182], [10.23, 6.962, 4.487], [10.668, 10.032, 5.949], [6.741, 7.292, 6.086], [9.593, 10.072, 2.978], [0.922, 6.155, 8.16], [6.097, 3.645, 9.751], [7.593, 2.363, 0.987], [9.226, 7.202, 7.305], [9.419, 0.048, 8.571], [5.007, 0.309, 1.146], [6.669, 0.032, 3.307], [3.942, 8.794, 2.25]], "Sn": [[6.419, 3.821, 2.983], [5.803, 6.527, 4.447], [1.486, 0.697, 5.855], [3.758, 3.454, 5.548], [10.119, 7.139, 9.135], [2.03, 8.653, 7.072], [0.72, 0.319, 2.325], [2.816, 8.224, 3.972], [4.985, 7.989, 9.509], [10.567, 3.061, 8.315], [7.495, 6.325, 7.755], [5.824, 1.9, 0.23], [1.992, 5.576, 9.756], [6.968, 2.753, 8.006], [5.861, 9.389, 2.06], [0.583, 10.474, 9.424]]}}, "structure_relaxed_by_dft": {"cubic_cell_side_angstrom": 10.707, "positions_angstrom": {"Ga": [[7.362, 6.815, 1.579], [4.249, 3.646, 9.207], [0.893, 2.764, 0.624], [9.268, 0.364, 6.754], [4.152, 6.127, 7.273], [9.286, 9.003, 1.21], [6.48, 9.046, 6.527], [3.383, 0.361, 0.23], [1.168, 3.353, 3.911]], "In": [[4.224, 0.651, 7.898], [0.039, 5.988, 2.635], [2.234, 8.1, 1.028], [7.694, 10.002, 9.543], [8.611, 3.844, 5.321], [6.443, 1.086, 5.023], [0.487, 5.719, 5.998], [3.376, 4.584, 2.045], [8.385, 1.023, 2.342], [8.206, 4.092, 10.599], [9.438, 8.766, 4.704]], "O": [[5.089, 5.465, 2.865], [8.473, 5.847, 9.506], [10.335, 4.397, 4.132], [2.205, 9.767, 10.476], [4.959, 2.799, 7.511], [9.193, 7.257, 1.843], [3.726, 7.865, 7.744], [0.825, 1.751, 9.579], [5.491, 2.883, 4.653], [6.16, 7.878, 0.5], [7.544, 5.001, 1.579], [8.728, 2.859, 9.03], [10.572, 10.189, 0.608], [6.716, 8.566, 8.348], [2.088, 10.61, 7.8], [3.106, 4.198, 10.703], [2.182, 6.612, 2.711], [7.929, 1.804, 6.453], [3.196, 4.815, 8.206], [8.034, 9.879, 5.815], [10.69, 1.724, 6.783], [10.269, 1.909, 1.728], [0.693, 6.779, 0.137], [7.887, 2.513, 3.769], [5.089, 3.121, 1.656], [4.598, 9.929, 9.486], [7.657, 10.062, 0.996], [7.251, 4.474, 6.974], [5.585, 6.213, 8.544], [6.8, 7.812, 3.074], [9.911, 4.361, 6.933], [1.142, 4.162, 1.967], [3.02, 3.346, 3.645], [0.628, 8.654, 8.521], [7.311, 5.154, 4.262], [1.777, 4.003, 5.753], [3.192, 1.631, 6.179], [4.589, 8.016, 4.831], [1.993, 7.18, 5.704], [1.405, 9.177, 2.772], [2.547, 9.714, 5.364], [2.141, 1.379, 1.29], [0.929, 1.442, 4.058], [5.47, 10.56, 6.423], [3.977, 1.8, 9.791], [0.377, 4.15, 9.978], [9.015, 8.46, 10.114], [4.547, 5.337, 5.703], [3.407, 6.977, 10.376], [6.582, 1.054, 9.15], [10.272, 6.973, 4.471], [10.663, 9.996, 5.943], [6.759, 7.279, 6.058], [9.577, 10.052, 2.985], [0.914, 6.151, 8.154], [6.104, 3.651, 9.741], [7.602, 2.338, 0.961], [9.209, 7.196, 7.286], [9.402, 0.051, 8.571], [4.999, 0.319, 1.158], [6.658, 0.022, 3.315], [3.937, 8.789, 2.258]], "Sn": [[6.429, 3.817, 2.973], [5.807, 6.52, 4.433], [1.488, 0.693, 5.848], [3.759, 3.449, 5.539], [10.093, 7.127, 9.123], [2.007, 8.65, 7.065], [0.718, 0.316, 2.329], [2.818, 8.21, 3.979], [4.968, 7.978, 9.493], [10.571, 3.064, 8.294], [7.474, 6.319, 7.742], [5.819, 1.9, 0.224], [1.978, 5.569, 9.75], [6.96, 2.757, 7.993], [5.852, 9.379, 2.061], [0.575, 10.462, 9.42]]}}, "run_times": ["r²SCAN response to a field in our DFT code, 4 runs (98 atoms): 28 to 29 s each on one H100."]}